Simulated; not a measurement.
{"formula": "Cs2TlF6", "space_group": "Fm-3m", "property": "band gap", "method": {"name": "HSE06, without phonons or spin–orbit coupling", "program": "The DFT code, with its own PAW data", "known_error": "We have no test on such magnets, and in our tests on 44 magnetic insulators of 3d metals HSE06 missed the measured gap by 0.7 eV on average."}, "notes": ["HSE06 with spin–orbit coupling isn't set up here for magnets.", "Spin–orbit coupling, which is left out, may change this gap.", "The remaining notes are on the crystal's structure and ground state.", "Without a U, r²SCAN can turn an insulating oxide or halide with moments into a metal.", "r²SCAN can give a metal moments that are too large, or that the real one lacks, and can choose the wrong order."], "caution": "The crystal's structure or ground state is in some doubt; see the notes after the results.", "structure": {"cell": {"a": 9.179}, "sites": [["Cs", "8c", 0.25, 0.25, 0.25], ["Tl", "4a", 0, 0, 0], ["F", "24e", 0.23, 0, 0]], "relaxed_in": "r²SCAN", "starting_structure": "a calculated one from the Alexandria database"}, "values": {"band_gap_eV": 0.37, "gap_type": null, "least_direct_gap_eV": null, "band_gap_with_spin_orbit_eV": null, "sizes_of_the_largest_moments_within_atomic_spheres_μB": {"F": 0.25, "Tl": 0.1}}, "ground_state": {"method": "r²SCAN", "program": "dft", "energy_above_hull_meV_per_atom": 73, "band_gap_eV": 0.0, "band_gap_with_spin_orbit_eV": 0.0, "magnetic_order": "ferromagnetic", "kind_of_order_is_decided_in_this_method": false}, "notes_on_the_results": {"notes": ["By itself the majority spin has a gap of 6.01 eV, and the minority spin one of 0.37.", "The band edges were sought over the whole zone, but the least direct gap wasn't.", "HSE06's state is the lowest that the DFT code found in a search among other orbitals, spin states and valences, in the ground state's cell and magnetic order.", "It lies 9.4 meV per atom below the state that HSE06 reaches without a search, which has no gap.", "Atoms of F whose moments are alike in size in r²SCAN, at about 0.15 μB, have from 0.02 to 0.25 μB in it.", "Its electrons have less symmetry than the structure, which wasn't relaxed in that state.", "A distortion would probably widen the gap.", "The search can miss a lower state, and doesn't try orders of the charges or orbitals that need a larger cell.", "The gap is from a k-mesh of 125 points, and changes by under 1% on one of 343.", "The remaining notes are on the crystal's structure and ground state.", "The magnetic order is undecided, since the lowest states are too close to rank with confidence."]}, "run_times": {"this_property": ["HSE06 single point (9 atoms, 5×5×5 k-mesh, spin-polarised): 30 s on 16 vCPUs (Intel Xeon).", "HSE06 search for a lower state of the electrons (9 atoms, 5×5×5 k-mesh, spin-polarised): 3.8 min on 16 vCPUs (Intel Xeon).", "HSE06 single point with a search for the band edges (9 atoms, 5×5×5 k-mesh, spin-polarised): 30 s on 16 vCPUs (Intel Xeon).", "HSE06 single point with a search for the band edges, on a denser k-mesh (9 atoms, 7×7×7 k-mesh, spin-polarised): 67 s on 16 vCPUs (Intel Xeon).", "Together these used 94 vCPU-minutes."]}}